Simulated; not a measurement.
{"formula": "Ti2SnC", "space_group": "P6_3/mmc", "property": "relaxed structure and ground state", "method": {"name": "optB86b-vdW", "program": "VASP 6.6.1", "in_general": "The crystal is relaxed with density functional theory in VASP, a plane-wave PAW code, using optB86b-vdW, a nonlocal van der Waals functional, with spin. DFT starts from a learned potential's guess (PET-MAD or PET-OMat) where that lies near the starting structure, and from the starting structure too where the guess goes far. A few collinear magnetic orders are tried wherever a moment survives, and the relaxation keeps the starting symmetry unless such an order lowers it. All this is at 0 K, for perfectly ordered crystals, without zero-point energy, spin–orbit coupling or a Hubbard U. VASP gives the energies, forces and stresses, and our own optimiser moves the atoms and the cell, with the stress corrected for the finite cutoff."}, "values": {"volume_Å3_per_atom": 14.75, "density_g_per_cm3": 6.37, "formation_energy_eV_per_atom": -0.797, "band_gap_eV": 0.0, "magnetic_order": "none"}, "structure": {"cell": {"a": 3.157, "c": 13.671}, "sites": [["Ti", "4f", "1/3", "2/3", 0.5814], ["Sn", "2c", "1/3", "2/3", 0.25], ["C", "2a", 0, 0, 0]], "relaxed_in": "optB86b-vdW", "starting_structure": "a calculated one from the Materials Project", "before_relaxation": {"space_group": "P6_3/mmc", "cell": {"a": 3.17, "c": 13.695}, "sites": [["Ti", "4f", "1/3", "2/3", 0.5813], ["Sn", "2c", "1/3", "2/3", 0.25], ["C", "2a", 0, 0, 0]]}}, "notes_on_the_results": {"notes": ["Relaxed Ti₂SnC: space group P6_3/mmc, 8 atoms in the primitive cell, 14.75 Å³ per atom, 6.37 g/cm³", "Neighbours: Ti has 3 C at 2.14 Å, 9 Ti (3 at 2.88 and 6 at 3.16 Å) and 3 Sn at 2.94 Å. Sn has 6 Ti at 2.94 Å and 6 Sn at 3.16 Å [anticuboctahedron]. C has 6 Ti at 2.14 Å [CTi₆ octahedron, angles 85 to 95°].", "Formation energy: −0.797 eV per atom, from ω-Ti (space group P6/mmm; optB86b-vdW puts this form 11 meV per atom lower than hcp Ti), white Sn (space group I4_1/amd; optB86b-vdW puts this form 23 meV per atom lower than grey Sn) and graphite (space group P6_3/mmc).", "Magnetism: no moments. No lower state came from starting with parallel spins.", "Band gap (optB86b-vdW): none, so it is a metal. The density of states at the Fermi level, averaged over about 0.1 eV, is 0.44 per eV per atom."]}, "run_times": {"this_calculation": ["VASP, optB86b-vdW single point, 4 runs (8 atoms): from 47 s (300 k-points, light settings) to 1.9 min (507 k-points) on 16 vCPUs, summing to 5.1 min.", "The learned potential PET-OMat, finite-difference Hessian to precondition DFT's relaxation (8 atoms): 13 s on 4 vCPUs (AMD EPYC).", "VASP, optB86b-vdW relaxation (8 atoms, 300 k-points, 4 steps): 3.9 min on 16 vCPUs (AMD EPYC).", "VASP, optB86b-vdW single point with band energies (8 atoms, 441 k-points, bands at 114 k-points): 3.6 min on 16 vCPUs (AMD EPYC).", "Together these used 3.4 vCPU-hours."]}}